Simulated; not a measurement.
{"formula": "PuScSn6", "space_group": "P4/mmm", "property": "magnetic ground state among collinear orders", "method": {"name": "r²SCAN", "program": "dft", "known_error": "On compounds of Ce, Yb and the actinides in our tests, it told rightly whether a magnet has a net moment or is an antiferromagnet in 29 of 41, and gave moments to 30 of 43 that have no magnetic order."}, "notes": ["The moments are spins alone, and a site's is that within a sphere whose radius is about 0.4 of its atom's shortest bond.", "The values with spin–orbit coupling rest on a further run, with no atom moved and the spins started along c. All the others leave it out.", "r²SCAN puts grey tin, the reference for Sn, about 0.1 eV per atom too far below white tin, the metal (against the real difference in Mehl et al., arXiv:2010.07168). So a metal's formation energy can be about 0.1 eV too high for each Sn atom, as our fit to measured intermetallics also finds, with a wide scatter. That changes its energy above the hull only where elemental Sn is a competing phase.", "A partly filled 5f shell has several states in r²SCAN, and a calculation can end in one that is up to 0.1 eV per atom above the lowest, with another gap and another ranking of the magnetic orders. In our tests, r²SCAN's volumes for metals with moments on plutonium ran from 6% too small to 10% too large.", "The moments on plutonium are the spins alone, without the orbital moment, which opposes the spin and is usually as large or larger. The real moments on plutonium, and their order, may be quite different, and in many such metals they vanish. With five 5f electrons plutonium's real moment is about 1 μB at most, and with six it is zero, so a larger spin here doesn't mean a larger real moment.", "The fillings of the 5f orbitals in these states weren't compared, so some of the difference between them may not be a coupling of the spins.", "DFT can miss strong correlation in the 5f bands of plutonium, so the real states at the Fermi level may be quite different.", "r²SCAN can give a metal moments that are too large, or that the real one lacks, and can choose the wrong order."], "caution": "Some of these results are doubtful; see the notes after them.", "values": {"magnetic_order": "antiferromagnetic", "kind_of_order_is_decided_in_this_method": true, "net_moment_μB_per_formula_unit": 0.0, "site_moments_μB": {"Pu": [5.31, -5.31], "Sc": [0.08, -0.08]}, "with_spin_orbit": {"sizes_of_spin_moments_μB": {"Pu": 5.03}}, "without_it_on_the_same_k_points": {"sizes_of_spin_moments_μB": {"Pu": 5.28}}, "list_of_orders": [{"order": "the ground state's order (spins opposed in half of the Pu–Pu pairs at 4.70 Å and none at 9.05 Å)", "energy_meV_per_magnetic_atom": -22}, {"order": "parallel spins", "energy_meV_per_magnetic_atom": 0}, {"order": "spins opposed in none of the Pu–Pu pairs at 4.70 Å and all at 9.05 Å", "energy_meV_per_magnetic_atom": 9.9}, {"order": "spins opposed in all of the Pu–Pu pairs at 4.70 Å and none at 9.05 Å", "energy_meV_per_magnetic_atom": 10.2}]}, "structure": {"cell": {"a": 4.698, "c": 9.046}, "sites": [["Pu", "1a", 0, 0, 0], ["Sc", "1b", 0, 0, 0.5], ["Sn", "1c", 0.5, 0.5, 0], ["Sn", "1d", 0.5, 0.5, 0.5], ["Sn", "4i", 0, 0.5, 0.2578]], "relaxed_in": "r²SCAN", "starting_structure": "a calculated one from the Alexandria database"}, "ground_state": {"method": "r²SCAN", "program": "dft", "energy_above_hull_meV_per_atom": 74}, "notes_on_the_results": {"notes": ["By their coarse meshes of k-points, the list's energies can be several meV off.", "Spins are opposed in half of the Pu–Pu pairs at 4.70 Å and in all at 6.64 Å. The spins form alternating (100) layers, 4.7 Å apart.", "This is the lowest state found from seven collinear starts. The list's distances and energies, per Pu, are from rougher runs with fewer k-points, on the structure relaxed from parallel spins. With the full k-points, and relaxed only where that promised a gain, this state lies 26 meV per Pu below parallel spins. The list leaves out further states, from +16.3 up."]}}